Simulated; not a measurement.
{"formula": "CdSO4", "space_group": "Cmcm", "property": "lattice thermal conductivity", "of": {"temperature_K": 600}, "method": {"name": "the phonons' Boltzmann equation with three-phonon, four-phonon and isotope scattering, and wave-like tunnelling between branches, on forces from r²SCAN", "program": "The DFT code, phono3py 4.13 and FourPhonon 1.3, with our own scripts for the force constants", "known_error": "In our tests near 300 K, some in PBEsol, crystals that were too anharmonic for this method or had imaginary modes came out at 0.3 to 4 times the measured value."}, "notes": ["The crystal is taken as perfectly ordered, and any mixing of its elements on one kind of site, as in a solid solution, would usually lower the conductivity, and greatly if their masses differ widely.", "An element's sites are numbered in the order in which the structure lists them.", "Wavevectors q are in the reciprocal axes of the conventional cell. After ≡ comes the shortest equivalent one.", "The remaining notes are on the crystal's structure and ground state.", "The gap in r²SCAN is typically 20 to 30% too narrow, by our tests."], "caution": "Some of these results are doubtful; see the notes after them.", "values": {"conductivity_W_per_m_K": null}, "structure": {"cell": {"a": 5.346, "b": 8.223, "c": 7.178}, "sites": [["Cd", "4a", 0, 0, 0], ["S", "4c", 0, 0.36, 0.25], ["O", "8f", 0, 0.2644, 0.0783], ["O", "8g", 0.2274, 0.4673, 0.25]], "relaxed_in": "r²SCAN", "starting_structure": "a calculated one from the Materials Project"}, "ground_state": {"method": "r²SCAN", "program": "dft", "energy_above_hull_meV_per_atom": 0, "magnetic_order": "none"}, "notes_on_the_results": {"notes": ["The conductivity isn't settled, since at 600 K the calculated widths of its phonons are on average 12.3% of their frequencies, and we trust this perturbation theory only up to 8%. Without four-phonon scattering, whose calculated rates are unsure once they are so high, the mean width would be 6.5%. The fitted force constants give no imaginary phonon.", "The solution itself came to 1.15 W/(m K), as a mean over directions. That and the figures below may be far off, and count as no values. In our tests, crystals that were too anharmonic mostly came out at 0.4 to 0.9 times their measured conductivities, but CuI at 4 times. The force constants were fitted to the forces in 118 randomly displaced supercells, with Born charges found by perturbation theory with r²SCAN.", "By direction, the solution came to 1.46 W/(m K) along a, 0.90 along b and 1.09 along c.", "The heat capacity is 2.72 MJ/(m³ K). In displacements as large as classical thermal motion's, the cubic forces are 17% of the harmonic ones. The strongest bonds set that figure, which says little of a loosely held atom. Over all the modes, most of which carry little heat, the phonons' widths are on average 12.3% of their frequencies, and would be 6.5% without four-phonon scattering. Four-phonon collisions make 42% of the scattering of those that carry the heat.", "Half of the heat is carried by phonons below 56 cm⁻¹, and nine tenths below 245, in a spectrum that reaches 1246 and whose widest gap runs from 666 to 970. Half is carried by free paths of over 2.0 nm, in modes that hold 2.2% of the heat capacity. Half is carried by phonons that are faster than 2.2 km/s, and half by those that live longer than 1.00 ps. These medians follow whichever modes still carry the heat, so more scattering can raise them.", "By frequency, in steps of 200 cm⁻¹ from zero, the shares of the heat are 87, 5, 1, 1, 0 and 5%, with 1% above 1200. By branch, counted from the lowest at each wavevector, the first 6 carry 20, 23, 19, 5, 4 and 3%, and the other 30 together 26%.", "These are the 8 modes with the largest shares of the heat on this mesh of 630 wavevectors, each with its number of equivalent wavevectors, its frequency, speed and lifetime, and their joint share: branch 2 at q = (1/9, 1/5, 1/7), ×8, 32 cm⁻¹, 2.5 km/s, 5.6 ps, 2.6%; branch 3 at q = (1/9, 1/5, 0), ×4, 49 cm⁻¹, 5.0 km/s, 2.4 ps, 2.5%; branch 3 at q = (1/9, 0, 0), ×2, 40 cm⁻¹, 5.6 km/s, 3.4 ps, 2.4%; branch 2 at q = (1/9, 0, 0), ×2, 23 cm⁻¹, 3.3 km/s, 9.0 ps, 2.2%; branch 3 at q = (0, 1/5, 0), ×2, 32 cm⁻¹, 4.0 km/s, 5.0 ps, 2.2%; branch 1 at q = (0, 0, 1/7), ×2, 17 cm⁻¹, 2.6 km/s, 15 ps, 2.2%; branch 1 at q = (1/9, 0, 1/7), ×4, 22 cm⁻¹, 2.3 km/s, 11 ps, 2.1%; branch 2 at q = (0, 1/5, 0), ×2, 20 cm⁻¹, 2.4 km/s, 14 ps, 2.1%. The modes nearest Γ also stand for the longer waves that the mesh misses, so their shares, and those of the lowest frequencies, depend on the mesh. The four-phonon rates are sampled at random, so the lifetime and share of a mode that is scattered mostly that way can be far off.", "It would be 62% higher without four-phonon scattering, the same with one isotope of each element, and the same by relaxation times, which treat every collision as resisting the flow. Tunnelling between modes gives 43% of it, or 0.50 W/(m K), which is left out of the shares of the heat above. Our own correction for the longest sound waves, which phono3py's mesh samples poorly, gives 6% of the conductivity. In grains of 100 nm, whose walls scatter every phonon, it is 1.10 W/(m K), or 96% as much. That includes 0.50 W/(m K) of tunnelling, which was calculated again with the walls' scattering added to the modes' widths. Of the heat in those grains, tunnelling aside, half is carried below 61 cm⁻¹ and nine tenths below 263, and the lowest three branches carry 59%. With tunnelling, the conductivity within such a grain is 1.39 W/(m K) along a, 0.86 along b and 1.05 along c. Tunnelling isn't calculated again for the mean values without four-phonon scattering and with one isotope of each element, but is held at 0.50 W/(m K).", "By the fitted force constants, the lowest optical mode at Γ is 42 cm⁻¹, with 84% of its kinetic energy on O (45% on O1 and 39% on O2) and 12% on Cd; and the lowest mode of the waves that double the cell, at the zone-boundary point q = (1, 0, 0) ≡ (0, 1, 0), is 33 cm⁻¹, moving the atoms mostly along a, with 68% of its kinetic energy on Cd and 26% on O (26% on O2). Under 40 cm⁻¹ the fit can be off by tens of cm⁻¹, and can hide a weak instability. A mode can be low because its atoms are heavy, so these shares needn't show which atom is held most loosely.", "At 600 K its phonons are strongly damped. Heat then also shifts their frequencies, which is left out, and can change the value by a third or more.", "A separate calculation of its harmonic spectrum, by frozen waves, found no imaginary mode at its own wavevectors."]}, "run_times": {"this_property": ["Drawing of randomly displaced supercells: 2 s on 4 vCPUs (AMD EPYC).", "r²SCAN single point, 84 runs: from 11 s (36 atoms, 6 k-points) to 22 s (48 atoms, 2×2×2 k-mesh) on 4 vCPUs (AMD EPYC), summing to 25 min.", "r²SCAN single point, 38 runs (60 atoms): from 6 s (6 k-points) to 11 s (2×2×2 k-mesh) on 16 vCPUs (AMD EPYC), summing to 5.1 min.", "r²SCAN DFPT permittivity and Born charges with their ground state (12 atoms, 60 k-points, further k-points of its own for the field's response): 10 s on 16 vCPUs (AMD EPYC).", "phono3py and FourPhonon, phonon Boltzmann transport with three-phonon scattering and randomly sampled four-phonon processes, after a fit of force constants to given forces (12 atoms, 630 three-phonon q-points): 3.9 min on 16 vCPUs (AMD EPYC).", "Together these used 4.1 vCPU-hours."]}}